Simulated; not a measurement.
{"formula": "Mn5Si3O12", "space_group": "Iba2", "property": "relaxed structure and ground state", "method": {"name": "PBE", "program": "dft", "in_general": "The crystal is relaxed with density functional theory in a plane-wave PAW code, using PBE, a GGA functional, with spin. DFT starts from a learned potential's guess (PET-MAD or PET-OMat) where that lies near the starting structure, and from the starting structure too where the guess goes far. A few collinear magnetic orders are tried wherever a moment survives, and the relaxation keeps the starting symmetry unless such an order lowers it. All this is at 0 K, for perfectly ordered crystals, without zero-point energy, spin–orbit coupling, a Hubbard U or long-range dispersion forces."}, "values": {"volume_Å3_per_atom": 10.63, "density_g_per_cm3": 4.3, "formation_energy_eV_per_atom": -1.988, "band_gap_eV": 0.72, "least_direct_gap_eV": 0.72, "magnetic_order": "antiferromagnetic", "net_spin_moment_μB_per_formula_unit": 0.0, "largest_atomic_spin_moment_μB": 4.3}, "structure": {"cell": {"a": 11.653, "b": 12.529, "c": 11.645}, "sites": [["Mn", "4a", 0, 0, 0], ["Mn", "4b", 0, 0.5, 0.2435], ["Mn", "8c", 0.0005, 0.2498, 0.1216], ["Mn", "8c", 0.1286, 0.2468, 0.87], ["Mn", "8c", 0.2492, 0.3748, 0.6209], ["Mn", "8c", 0.2498, 0.4995, 0.8715], ["Si", "4a", 0, 0, 0.2452], ["Si", "4b", 0, 0.5, 0.4983], ["Si", "8c", 0.1264, 0.2498, 0.3715], ["Si", "8c", 0.2499, 0.375, 0.1214], ["O", "8c", 0.0316, 0.2021, 0.466], ["O", "8c", 0.0322, 0.2971, 0.2765], ["O", "8c", 0.0583, 0.0863, 0.1556], ["O", "8c", 0.0581, 0.4137, 0.5883], ["O", "8c", 0.0948, 0.0478, 0.8397], ["O", "8c", 0.0948, 0.4529, 0.9037], ["O", "8c", 0.152, 0.2088, 0.671], ["O", "8c", 0.1526, 0.2904, 0.0716], ["O", "8c", 0.2003, 0.459, 0.2193], ["O", "8c", 0.2006, 0.0405, 0.5238], ["O", "8c", 0.2153, 0.3365, 0.4301], ["O", "8c", 0.217, 0.1641, 0.3132]], "relaxed_in": "PBE", "starting_structure": "a measured one from the Crystallography Open Database", "before_relaxation": {"space_group": "Ia-3d", "cell": {"a": 11.801}, "sites": [["Mn", "16a", 0, 0, 0], ["Mn", "24c", 0.125, 0, 0.25], ["Si", "24d", 0.375, 0, 0.25], ["O", "96h", 0.0362, 0.0516, 0.6569]]}}, "measured": ["Measured at 298 K, in space group Ia-3d: a = 11.801 Å (Arlt et al., Physics and Chemistry of Minerals, 1998; COD 9006585). That crystal was made under high pressure. The relaxed volume is 3.5% larger. The relaxed crystal is less symmetric than the measured one: its cell's shape differs by strains of up to 4.9%, and its atoms are displaced by up to 0.12 Å."], "notes_on_the_results": {"notes": ["Relaxed Mn₅Si₃O₁₂: space group Iba2, which is within 0.1 Å of space group I4_1/acd, 80 atoms in the primitive cell, 10.63 Å³ per atom, 4.30 g/cm³", "The crystal began in space group Ia-3d with 80 atoms in the primitive cell, and lost some of that symmetry.", "Neighbours: Mn1, Mn2, Mn4 and Mn5 have 8 O at 2.21 to 2.64 Å. Mn3 and Mn6 have 6 O (4 at 1.93 to 1.94 and 2 at 2.19 to 2.20 Å) [MnO₆ octahedron, uneven bonds, angles 86 to 94°]. Si1, Si2, Si3 and Si4 have 4 O at 1.65 to 1.67 Å [SiO₄ tetrahedron, angles 97 to 117°]. O1, O2, O5 and O6 have 1 Si at 1.67 Å and 3 Mn (1 at 1.93 to 1.94, 1 at 2.25 to 2.26 and 1 at 2.55 to 2.64 Å). O3, O4, O11 and O12 have 1 Si at 1.65 Å and 3 Mn at 2.19 to 2.33 Å. O7, O8, O9 and O10 have 1 Si at 1.66 Å and 3 Mn (1 at 1.93 to 1.94 and 2 at 2.38 to 2.44 Å). The shortest Mn–Si distance is 2.85 Å, Mn–Mn 3.26 Å and Si–Si 3.60 Å.", "Formation energy: −1.988 eV per atom, from α-Mn (space group I-43m, taken as ferrimagnetic, unlike the real metal), Si (space group Fd-3m) and O₂ molecules.", "Magnetism: antiferromagnetic, with no net moment. Spins are opposed in all of the Mn3–Mn4 pairs at 3.26 Å and in all of the Mn2–Mn6 pairs at 3.27 Å. The moments within atomic spheres, whose radii are about 0.4 of each atom's shortest bond and so grow with it, are Mn3 ±3.21, Mn6 ±3.19, Mn5 ±4.30, Mn2 ±4.19, Mn1 ±4.20, Mn4 ±4.19, O4 ±0.04, O11 ±0.05, O12 ±0.04 μB.", "This is the lowest state found from 87 collinear starts. On the structure to which parallel spins first relaxed, rougher runs with fewer k-points give the states these energies in meV per Mn, by the share of Mn–Mn pairs that are opposed: this order (2/3 at 3.33 Å, half at 5.16 Å and 1/3 at 5.57 Å), −14.2; 2/3 at 3.33 Å, none at 5.16 Å and 1/3 at 5.57 Å, −14.0; 2/3 at 3.33 Å, half at 5.16 Å and 2/3 at 5.57 Å, −13.9; 2/3 at 3.33 Å, none at 5.16 Å and 2/3 at 5.57 Å, −13.6; all at 3.33 Å, none at 5.16 Å and none at 5.57 Å, −8.6; parallel, 0. With each relaxed and with the full k-points, this state lies 14.5 meV per Mn below parallel spins. The list leaves out further states, from −13.4 up.", "Parallel spins gain 52 meV per Mn on leaving the crystal's symmetry, under which the electrons share a degenerate level's orbitals equally. That comes from filling some of those orbitals rather than others, together with the distortion, and mostly from the filling if the atoms hardly move. The comparison of the orders allows for it.", "Band gap (PBE): 0.72 eV, direct, at the zone-boundary point k = (0.5, 0.5, 0). The conduction bands are as low at a point near k = (0.22, 0.49, 0), to within 0.01 eV. Here k is in the reciprocal axes of the conventional cell."]}, "run_times": {"this_calculation": ["The learned potential PET-OMat, first guess at the structure, which DFT may not use (80 atoms): 8 s on 4 vCPUs (Intel Xeon).", "PBE single point, 98 runs (spin-polarised): from 11 s (80 atoms, 3×3×3 k-mesh, light settings) to 4.8 min (80 atoms, 75 k-points) on 16 vCPUs, summing to 78 min.", "PBE relaxation, 8 runs (80 atoms, spin-polarised): from 62 s (4×4×4 k-mesh, 6 steps) to 13 min (4×4×4 k-mesh, 13 steps) on 16 vCPUs, summing to 36 min.", "PBE single point with band energies, 2 runs (80 atoms, 75 k-points, spin-polarised): 4.0 min (bands at 56 k-points) and 5.1 min (bands at 79 k-points) on 16 vCPUs (AMD EPYC).", "Together these used 33 vCPU-hours."]}}